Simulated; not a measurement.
{"formula": "Pt2IrO6", "space_group": "C2/m", "property": "Bader charges", "method": {"name": "r²SCAN+rVV10, with Bader's analysis of the density", "program": "our DFT code", "known_error": "In our tests on over 100 crystals, our DFT code's and VASP's mean charges of an element differed by 0.01 e in the median, and by about 0.3 e at most, in perchlorates, where our DFT code's match a calculation with all the electrons."}, "notes": ["A Bader charge is not an oxidation state: in a salt it's usually smaller, and in an alloy it also counts how the atoms share the space.", "Our own script averages the atoms' charges, and gives any maximum of the density on a bond between two like atoms of a non-metal or metalloid to those atoms.", "The values leave out spin–orbit coupling.", "The remaining notes are on the crystal's structure and ground state.", "Without a U, the gap in r²SCAN+rVV10 of a compound with moments on an open d shell can be several times too narrow.", "The magnetic orders were compared without spin–orbit coupling, which is strong on Ir, and can change which is lowest.", "r²SCAN+rVV10 can choose the wrong magnetic order, or give one to a crystal that really has none."], "values": {"mean_charges_e": {"Pt": 1.61, "Ir": 1.78, "O": -0.83}, "mean_basin_volumes_Å3": {"Pt": 13.0, "Ir": 12.9, "O": 11.0}}, "structure": {"cell": {"a": 12.283, "b": 3.119, "c": 5.494, "beta": 91.63}, "sites": [["Pt", "4i", 0.3332, 0, 0.6662], ["Ir", "2a", 0, 0, 0], ["O", "4i", 0.1602, 0, 0.0993], ["O", "4i", 0.1722, 0, 0.5703], ["O", "4i", 0.492, 0, 0.7689]], "relaxed_in": "r²SCAN+rVV10", "starting_structure": "a calculated one from the Alexandria database"}, "ground_state": {"method": "r²SCAN+rVV10", "program": "our DFT code", "energy_above_hull_meV_per_atom": 161, "magnetic_order": "antiferromagnetic"}, "run_times": {"this_property": ["Our DFT code, r²SCAN+rVV10 single point with Bader charges (18 atoms, 480 k-points, spin-polarised): 96 s on 16 vCPUs (AMD EPYC)."]}}